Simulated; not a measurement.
{"film": "amorphous Zn₂SiO₄", "guest": "Hf", "method": "Plane-wave PAW DFT in our DFT code, at Γ, in fixed periodic cells with one added atom of the guest. Many starts were proposed by a learned potential, and r²SCAN found every structure here, with a cutoff of 330 eV, coarse grids and a held total spin. Energies are single points at those structures, with a free spin and the program's search for lower electronic states, in r²SCAN, r²SCAN+rVV10 and PBEsol at 570 eV, and in HSE06 and DD-PBE0 at 510 eV. (The cutoffs are smooth, and the program's warnings quote their upper ends, 10% higher.) Another method may prefer another site, spin or path than r²SCAN's. DD-PBE0 is PBE0 with 1/ε∞ of exact exchange, here 0.32. A full shell with a wide gap was tested for a magnetic state only in r²SCAN. There is no spin–orbit coupling, and no thermal or zero-point term. A cell's highest filled and lowest empty Kohn–Sham levels are given where they lie at the guest, shifted for its images, which can put them outside the gap.", "cells": "The film is modelled by 5 periodic cells, with no surface, which were chosen from 8 for a low energy and a wide gap. They were quenched from the melt, with springs to keep hot anions from pairing: 5 by the learned potential NEP89, under 1 GPa, at a median of about 8 K/ps. The learned potential PET-MAD-S 1.6 then annealed each briefly and kept whichever of 320 or more local disturbances lowered it, and r²SCAN+rVV10 relaxed it to zero stress. This record uses 2 of them.", "check_against_measurements": "We found no measured energy of solution or charge level to check these against. Ten ions' bonds in silica, two silicate glasses and As₂Se₃ were a mean of 3.7% from those in X-ray absorption, and mostly too long, which missed our mark of 3%. The measured ions have compensating charges nearby, which these lack, and six are in a glass of another composition.", "known_errors": "Cells scatter by a median 0.14 eV, and in 10 trials another seed's first search moved the stablest energy by a mean of 0.15 eV (each about 6% of a typical one), and at worst by 0.65 eV. In cells four times as large, 9 energies at charge +1 moved by a mean of 0.02 eV (about 1%), 16 at +2 by 0.10 eV (2%), and 10 at higher charges by 0.25 eV (5%), and at worst by 0.53 eV. About a tenth of charged sites have a potential that is centred away from the guest, and can be further off. VASP's r²SCAN, at the same structures, differed from 21 energies of solution by a mean of 0.04 eV (1.5%). A search twice as hard found a site over 0.1 eV lower for 16 of 81 charges, and ended that much higher for 3. Real films have rarer and deeper sites, and other defects, than a few small cells do, and their density may differ.", "film_alone": {"atoms_in_a_cell": {"O": 64, "Si": 16, "Zn": 32}, "density_g_per_cm3": 4.56, "r²SCAN_permittivity_at_Γ_as_a_median_of_three_cells": {"static": 9.92, "optical": 3.15}, "gap_at_Γ_eV": {"r²SCAN": 2.85, "r²SCAN+rVV10": 2.79, "PBEsol": 2.27, "HSE06": 4.15, "DD-PBE0": 5.62}}, "definitions": "An energy of solution is that of moving one atom from its own crystal (hcp Hf, relaxed in each semilocal method on a dense mesh), or from the vacuum, to the lowest site found in a cell. Any electrons go to or from the middle of that method's gap. A real contact sets another Fermi level, and each eV higher adds the charge × 1 eV, so a negative energy needn't mean that the metal dissolves. A charge is the whole cell's, and needn't be the guest's oxidation state. Its images are corrected by Kumagai and Oba's scheme. Charges from 0 to +4 were tried. A learned potential relaxed over 100 starts in a cell, in its voids and its bonds, and at each charge r²SCAN relaxed the lowest few and some others. In cell 1 r²SCAN also started from low sites found there for Sn, Ag, Mn and Zr. In cell 2 r²SCAN also started from low sites found there for Ir, Pt and Zr. The guest replaces no atom, so a slow reaction with the film could end lower. A charge has values only if r²SCAN leaves no loose electron, hole or spin in the film in at least half of the cells, though the film's own bonds may take up or give a pair of electrons. A level under 0 or over the gap lies in a band. Two of the film's atoms count as bonded up to 0.33 Å over their covalent radii's sum, unless both are Si, Ge, B or P and they share two or more N, O or C neighbours. A bond is listed as broken or made only if their distance also changes by over 0.5 Å, and a metal's contacts with metals, Si or Ge aren't listed.", "stablest_charge_at_mid-gap": {"r²SCAN": "+4", "r²SCAN+rVV10": "+4", "PBEsol": "+4", "HSE06": "+4", "DD-PBE0": "+4"}, "its_mean_energy_of_solution_eV": {"from_its_crystal": {"r²SCAN": -6.65, "r²SCAN+rVV10": -6.92, "PBEsol": -6.61}, "from_the_free_atom": {"r²SCAN": -13.01, "r²SCAN+rVV10": -13.6, "PBEsol": -13.67, "HSE06": -13.73, "DD-PBE0": -14.25}}, "references'_moments_μB": {"the_free_atom": 2.0}, "methods_agree_on": {"the_sign_from_its_crystal": true, "the_sign_from_the_free_atom": true}, "by_charge": {"+4": {"mean_from_its_crystal_eV": {"r²SCAN": -6.65, "r²SCAN+rVV10": -6.92, "PBEsol": -6.61}, "mean_from_the_free_atom_eV": {"r²SCAN": -13.01, "r²SCAN+rVV10": -13.6, "PBEsol": -13.67, "HSE06": -13.73, "DD-PBE0": -14.25}, "r²SCAN_lowest_sites": {"cell 1": {"from_its_crystal_eV": -6.28, "charge_correction_in_that_eV": 2.4, "film's_bonds_changed": {"broken": {"Zn–O": 31}, "made": {"Zn–O": 26}}, "neighbours_Å": "O 2.08, O 2.08, O 2.09, O 2.10, O 2.18, O 2.34, O 2.51", "guest's_Bader_charge_e": 2.83, "cell's_moment_μB": 0, "atoms_within_3.6_Å_of_the_guest_xyz": "O -0.61 -1.10 -1.66; O 0.99 1.40 1.19; O -1.80 -0.71 0.80; O 0.22 1.30 -1.64; O 1.92 -0.82 -0.61; O -1.52 1.78 0.15; O 0.96 -1.71 1.57; Zn -0.24 3.10 0.86; Zn -0.78 0.31 -3.14; Zn -2.84 1.00 1.32; Si 0.10 -2.35 -2.43; Si 1.51 1.95 -2.36; Si 3.19 -0.07 -1.30; Si 2.08 1.46 2.40; Si -2.68 -2.08 0.85; Zn 2.09 -2.85 -0.36; Zn -2.45 2.10 -1.51"}, "cell 2": {"from_its_crystal_eV": -7.01, "charge_correction_in_that_eV": 2.1, "film's_bonds_changed": {"broken": {"Zn–O": 37}, "made": {"Zn–O": 33}}, "neighbours_Å": "O 2.01, O 2.05, O 2.10, O 2.13, O 2.16, O 2.29, O 2.51", "guest's_Bader_charge_e": 2.81, "cell's_moment_μB": 0, "atoms_within_3.6_Å_of_the_guest_xyz": "O -0.12 2.00 0.17; O -1.98 -0.51 0.09; O -0.13 0.24 2.09; O 1.89 0.04 -0.99; O -0.60 0.47 -2.02; O 1.57 -1.35 0.98; O -0.40 -2.43 -0.48; Si 2.79 -0.90 0.01; Zn -1.96 -2.44 0.89; Zn 0.71 1.90 2.62; Si -0.28 1.81 -2.93; Si -0.93 -0.44 3.34; Zn 0.91 -3.16 1.18; Si -0.81 3.35 0.70; Si -3.55 -0.18 0.27"}}}}, "charges_with_no_value": {"0": "In r²SCAN an electron lies in the film, away from the guest, in most or all of the cells.", "+1": "In r²SCAN an electron lies in the film, away from the guest, in most or all of the cells.", "+2": "In r²SCAN an electron lies in the film, away from the guest, in most or all of the cells.", "+3": "In r²SCAN an electron lies in the film, away from the guest, in most or all of the cells."}, "run_times": ["the guest's starting places, by geometry alone, 2 runs: 10 s each on 4 vCPUs (AMD EPYC 9755).", "relaxations with a learned potential, and not DFT, 20 runs (113 atoms): 4 to 24 s each on one shared H100.", "relaxations at each charge, in r²SCAN at the searches' cutoff, in our DFT code, 2 runs (113 atoms): 98 to 180 s each on one H100.", "relaxations at each charge, in r²SCAN at the searches' cutoff, in our DFT code, 6 runs (113 atoms): 133 to 1,555 s each on 4 vCPUs (AMD EPYC 9755).", "relaxations of the film with the guest taken out, in r²SCAN at the searches' cutoff, in our DFT code, 6 runs (112 atoms): 448 to 1,325 s each on 4 vCPUs (AMD EPYC 9755).", "single points in r²SCAN, with the search for lower states, in our DFT code, 5 runs (112 atoms): 110 to 143 s each on 8 vCPUs (AMD EPYC 9755).", "single points in r²SCAN, then r²SCAN+rVV10, then PBEsol, with the search for lower states, in our DFT code, 6 runs (112 to 113 atoms): 65 to 246 s each on 8 vCPUs (AMD EPYC, AMD EPYC 9755).", "single points in HSE06, then DD-PBE0, with the search for lower states, in our DFT code, 2 runs (112 atoms): 13 to 15 s each on one H200.", "single points in HSE06, then DD-PBE0, with the search for lower states, in our DFT code, 4 runs (113 atoms): 16 to 32 s each on one H100.", "the free atom in r²SCAN, in our DFT code (1 atoms): 132 s on 8 vCPUs (AMD EPYC).", "the free atom in r²SCAN+rVV10, in our DFT code (1 atoms): 177 s on 8 vCPUs (AMD EPYC).", "the free atom in PBEsol, in our DFT code (1 atoms): 54 s on 8 vCPUs (AMD EPYC).", "the free atom in HSE06, in our DFT code (1 atoms): 108 s on 8 vCPUs (AMD EPYC).", "the free atom in DD-PBE0, in our DFT code (1 atoms): 336 s on 8 vCPUs (AMD EPYC 9755).", "the guest's own crystal, relaxed in r²SCAN, in our DFT code (2 atoms): 23 s on 8 vCPUs (AMD EPYC).", "the guest's own crystal, relaxed in r²SCAN+rVV10, in our DFT code (2 atoms): 26 s on 8 vCPUs (AMD EPYC).", "the guest's own crystal, relaxed in PBEsol, in our DFT code (2 atoms): 13 s on 8 vCPUs (AMD EPYC)."]}